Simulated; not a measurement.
{"formula": "BaTb2PdO5", "space_group": "P4/mbm", "property": "Raman spectrum", "method": {"name": "harmonic modes at Γ, from force constants, Born charges and Raman tensors by perturbation theory in r²SCAN, with Placzek's formula for a powder's areas at 532 nm and 300 K, off resonance", "program": "Our DFT code, with our own scripts for the modes, their symmetries and their areas", "known_error": "In our tests on 40 insulators, half of 110 measured Raman lines were met within 1.4%, and nine in ten within 7%; the line of largest area was the one that is measured strongest in 8 of 10 crystals (whose spectra we took from memory), and no efficiency was set against a measured one."}, "notes": ["Strongest means of largest area. Widths aren't calculated, and a narrow line may stand taller.", "Only a few kinds of bond are examined in naming a mode's motion, so it may also stretch others.", "Our tests of these vibrations against measurement had no crystal with a partly filled 4f shell in the core.", "The remaining notes are on the crystal's structure and ground state.", "Tb is calculated as trivalent, with its 4f electrons held in the core, so their moment and levels are left out. Its PAW file is pslibrary's, regenerated with an added f projector that was set by agreement with VASP.", "Tb's filled 4f level can really lie above the anions' bands, and narrow the gap greatly.", "The gap in r²SCAN is usually too narrow, unless a real 4f level lies inside it."], "caution": "Some of these results are doubtful; see the notes after them.", "values": {"lines_allowed_by_symmetry": 12, "strongest_line_cm-1": 700, "strongest_line_percent_of_area": 41, "strongest_line_efficiency_1e-9_per_cm_per_sr": 290, "total_efficiency_1e-9_per_cm_per_sr": 700, "lines": [{"frequency_cm-1": 75, "symmetry": "B1g", "area_percent_of_strongest": "<1", "kinetic_energy_and_motion": "Tb 100%"}, {"frequency_cm-1": 115, "symmetry": "Eg", "area_percent_of_strongest": 8, "kinetic_energy_and_motion": "Tb 86%"}, {"frequency_cm-1": 154, "symmetry": "A1g", "area_percent_of_strongest": 12, "kinetic_energy_and_motion": "Tb 100%"}, {"frequency_cm-1": 165, "symmetry": "Eg", "area_percent_of_strongest": 68, "kinetic_energy_and_motion": "O 87%"}, {"frequency_cm-1": 227, "symmetry": "B2g", "area_percent_of_strongest": 1, "kinetic_energy_and_motion": "Tb 98%"}, {"frequency_cm-1": 237, "symmetry": "B1g", "area_percent_of_strongest": "<1", "kinetic_energy_and_motion": "O 100%"}, {"frequency_cm-1": 259, "symmetry": "Eg", "area_percent_of_strongest": 2, "kinetic_energy_and_motion": "O 100%"}, {"frequency_cm-1": 392, "symmetry": "A1g", "area_percent_of_strongest": 10, "kinetic_energy_and_motion": "O 100%"}, {"frequency_cm-1": 400, "symmetry": "B2g", "area_percent_of_strongest": "<1", "kinetic_energy_and_motion": "O 99%"}, {"frequency_cm-1": 617, "symmetry": "Eg", "area_percent_of_strongest": 22, "kinetic_energy_and_motion": "O 100%; stretches Pd–O"}, {"frequency_cm-1": 700, "symmetry": "A1g", "area_percent_of_strongest": 100, "kinetic_energy_and_motion": "O 100%; stretches Pd–O"}, {"frequency_cm-1": 712, "symmetry": "B2g", "area_percent_of_strongest": 21, "kinetic_energy_and_motion": "O 99%; stretches Pd–O"}], "optical_modes_by_where_symmetry_allows_them": {"Raman": "3A1g + 2B1g + 3B2g + 4Eg", "infrared": "5A2u + 10Eu", "neither Raman nor infrared": "3A1u + 2A2g + 4B1u + B2u"}, "mean_electronic_permittivity": 5.12}, "structure": {"cell": {"a": 6.547, "c": 5.864}, "sites": [["Ba", "2a", 0, 0, 0], ["Tb", "4h", 0.1729, 0.6729, 0.5], ["Pd", "2d", 0, 0.5, 0], ["O", "2b", 0, 0, 0.5], ["O", "8k", 0.3592, 0.8592, 0.2577]], "relaxed_in": "r²SCAN", "starting_structure": "a measured one from the Crystallography Open Database"}, "ground_state": {"method": "r²SCAN", "program": "our DFT code", "energy_above_hull_meV_per_atom": 0, "magnetic_order_without_4f_moments": "none"}, "notes_on_the_results": {"notes": ["The line at 165 cm⁻¹ is 68% as strong as the strongest, so the calculation's error could make them change places.", "In the vibration at 700 cm⁻¹, with the largest move of an atom taken as 0.1 Å, the first-order changes of length include +0.10 Å for Pd–O (2.00 Å long), −0.10 to 0.00 Å for Tb–O (2.23 to 2.51 Å long, and changing most at 2.23) and 0.00 to +0.02 Å for Ba–O (2.93 to 2.94 Å long).", "For the three strongest lines, the sites with at least 15% of the kinetic energy are: O2 (100%) in the A1g line at 700 cm⁻¹; O2 (87%) in the Eg line at 165 cm⁻¹; O2 (100%) in the Eg line at 617 cm⁻¹. An element's sites are numbered in the structure's order.", "With a least direct gap of only 2.65 eV in r²SCAN, the Raman strengths are rough, and in our test a gap of 1.2 eV gave ZnO the wrong strongest line. They grow fast as a gap narrows, so any error in the gap shows in them, and a laser of 2.33 eV that is near the real gap, or above it, gives other strengths, by resonance.", "A separate calculation of its harmonic spectrum, by frozen waves, found no imaginary mode at its own wavevectors."]}, "run_times": {"this_property": ["Our DFT code, r²SCAN DFPT Γ-point phonons, permittivity and Born charges with their ground state (18 atoms, 54 k-points, 96-point k-mesh for the field's response in a reduced basis): 4.2 min on 16 vCPUs (AMD EPYC).", "Our DFT code, r²SCAN DFPT Raman tensors and χ⁽²⁾ with their ground state (18 atoms, 4×4×4 k-mesh, 6×6×6 k-mesh for the field's response in a reduced basis): 12 min on 16 vCPUs (Intel Xeon).", "Together these used 4.3 vCPU-hours."]}}